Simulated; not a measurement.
{"formula": "RuRh2Ga4", "space_group": "I4/mmm", "property": "Bader charges", "method": {"name": "r²SCAN, with Bader's analysis of the density", "program": "our DFT code", "known_error": "In our tests on over 100 crystals, our DFT code's and VASP's mean charges of an element differed by 0.01 e in the median, and by about 0.3 e at most, in perchlorates, where our DFT code's match a calculation with all the electrons."}, "notes": ["A Bader charge is not an oxidation state: in a salt it's usually smaller, and in an alloy it also counts how the atoms share the space.", "Our own script averages the atoms' charges, and gives any maximum of the density on a bond between two like atoms of a non-metal or metalloid to those atoms.", "Electrons between the atoms, as in an electride, count as an atom's unless the density has a maximum there."], "structure": {"cell": {"a": 5.904, "c": 5.979}, "sites": [["Ru", "2a", 0, 0, 0], ["Rh", "4c", 0, 0.5, 0], ["Ga", "8f", 0.25, 0.25, 0.25]], "relaxed_in": "r²SCAN", "starting_structure": "a calculated one from the Alexandria database"}, "values": {"mean_charges_e": {"Ru": -0.68, "Rh": -0.76, "Ga": 0.55}, "mean_basin_volumes_Å3": {"Ru": 17.6, "Rh": 17.5, "Ga": 12.9}}, "ground_state": {"method": "r²SCAN", "program": "our DFT code", "energy_above_hull_meV_per_atom": 54, "magnetic_order": "none"}, "run_times": {"this_property": ["Our DFT code, r²SCAN single point with Bader charges (7 atoms, 864 k-points): 21 s on 4 vCPUs (AMD EPYC)."]}}